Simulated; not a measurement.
{"formula": "Ca2Pd5Sn", "space_group": "I4mm", "property": "Mössbauer parameters", "of": {"nucleus": "119Sn"}, "method": {"name": "r²SCAN", "program": "dft", "known_error": "In our tests its isomer shifts missed 27 measured ones by 0.12 mm/s on average, and its splittings were typically a quarter off, and too large for tin(II)."}, "notes": ["The parameters are for atoms at rest. Velocities are for the γ ray of 23.87 keV. The splitting has the sign of eQVzz, for the excited level's tabulated quadrupole moment Q of −132 mb (Stone, IAEA, INDC(NDS)-0833, 2021).", "The isomer shift is against CaSnO₃ or SnO₂, from the density at the nucleus by a straight line that is fitted to the measured shifts of 27 sites. How well it ranks similar crystals hasn't been tested.", "Spin–orbit coupling is left out, which can move the gradients at and beside Sn. In our tests it moved some heavy elements' by next to nothing, and Bi's in Bi₂Se₃ by over half."], "structure": {"cell": {"a": 6.352, "c": 7.152}, "sites": [["Ca", "4b", 0, 0.5, 0], ["Pd", "2a", 0, 0, 0.0284], ["Pd", "8c", 0.2236, 0.2236, 0.7447], ["Sn", "2a", 0, 0, 0.4278]], "relaxed_in": "r²SCAN", "starting_structure": "a calculated one from the Alexandria database"}, "values": {"sites": {"Sn": {"isomer_shift_mm_per_s": 1.56, "quadrupole_splitting_mm_per_s": -0.55, "Vzz_1e21_V_per_m2": 6.61, "asymmetry": 0, "Vzz_axis": "along c (towards a neighbouring Pd)"}}}, "ground_state": {"method": "r²SCAN", "program": "dft", "energy_above_hull_meV_per_atom": 71, "magnetic_order": "none"}, "notes_on_the_results": {"notes": ["By Löwdin's projections, Sn's valence shell holds 1.32 s and 2.93 p electrons, of which the p orbital along the axis of Vzz holds 0.93 electrons, and the two across it 1.00 each on average. These counts move charge from anions to cations, so they compare only between sites with like neighbours, and to about 0.03 electron. In our tests an imbalance of under 0.2 electron followed the gradient poorly. In a few test crystals an s electron was worth about +3.6 mm/s of shift, and a p electron −0.4."]}, "run_times": {"this_property": ["r²SCAN single point with electric field gradients (8 atoms, 14×14×14 k-mesh): 16 s on 16 vCPUs (AMD EPYC).", "r²SCAN single point with electric field gradients (8 atoms, 11×11×11 k-mesh): 43 s on 4 vCPUs (AMD EPYC).", "r²SCAN single point (8 atoms, 9×9×9 k-mesh): 41 s on 4 vCPUs (AMD EPYC).", "Together these used 9.9 vCPU-minutes."]}}